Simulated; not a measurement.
{"formula": "Sc2In2S", "space_group": "R-3m", "property": "orbital make-up of the electronic states", "method": {"name": "r²SCAN, with Löwdin's projections of the states", "program": "our DFT code", "known_error": "In our tests on 61 crystals, our DFT code and VASP agreed within 0.05 eV on a centre and 1 point on a share nine times in ten, but another choice of orbitals often changes a share by 10 to 60% of itself, and typically moves a centre by 0.1 eV, or by 0.3 for an early metal's d and 0.7 for a metal's p."}, "notes": ["Our DFT code projects the states on free atoms' orbitals, made orthogonal by Löwdin's method, and our own script averages over energy, so counts and shares are approximate.", "A shell's centre is the mean energy of the middle 80% of its filled states, over all its element's atoms, and its marks are the means around their 10% and 90% points. Its count includes its share of the bonds, so a formally empty shell has one too.", "Energies are from the Fermi level, and states are counted down to −17 eV. A shell may have gaps between its marks, so its centre is a mean and needn't be a level. Weight in a distant band can pull a mark far out, and the centre too.", "Densities of states are of both spins, and are converged to about 5%, except beside narrow peaks and in dips. Those at the Fermi level are averaged over about 0.1 eV, so beside a steep edge they take in its tail.", "The rest of the states lies in shells that aren't named, such as most elements' outer s, or in no orbital, as between the atoms. Most metals' empty p shells aren't projected on, so their neighbours' counts and shares take in part of that weight.", "The d shell of Sc is wide enough to take in part of the neighbours' states, so its weight in the filled states and at the Fermi level can be too high.", "These states are calculated without spin–orbit coupling, which would split In 5p."], "structure": {"cell": {"a": 3.526, "c": 31.459}, "sites": [["Sc", "6c", 0, 0, 0.2857], ["In", "6c", 0, 0, 0.4552], ["S", "3a", 0, 0, 0]], "relaxed_in": "r²SCAN", "starting_structure": "a calculated one from the Alexandria database"}, "values": {"filled_shells": {"Sc 3d": {"electrons_per_atom": 2.0, "centre_eV": -2.31, "lower_mark_eV": -7.5, "upper_mark_eV": -0.2}, "In 5s": {"electrons_per_atom": 1.2, "centre_eV": -5.11, "lower_mark_eV": -7.5, "upper_mark_eV": -2.5}, "In 5p": {"electrons_per_atom": 2.0, "centre_eV": -2.26, "lower_mark_eV": -6.3, "upper_mark_eV": -0.4}, "S 3p": {"electrons_per_atom": 4.7, "centre_eV": -5.46, "lower_mark_eV": -6.7, "upper_mark_eV": -4.3}}, "states_at_the_fermi_level_per_eV_per_atom": 0.56, "mean_states_per_eV_per_atom_in_ranges_from_the_fermi_level": {"−1.5 to 0 eV": 0.59, "−0.3 to 0 eV": 0.65, "0 to 0.3 eV": 0.58, "0 to 1.5 eV": 0.61}, "shares_at_the_fermi_level_percent": {"Sc 3d": 57, "In 5p": 33, "In 5s": 3, "S 3p": 2, "the rest": 6}, "states_at_the_fermi_level_per_eV_per_atom_of_its_element": {"Sc 3d": 0.79, "In 5s": 0.045, "In 5p": 0.46, "S 3p": 0.043}}, "ground_state": {"method": "r²SCAN", "program": "our DFT code", "energy_above_hull_meV_per_atom": 103, "magnetic_order": "none"}, "notes_on_the_results": {"notes": ["Within 1.5 eV of the Fermi level the density of states, per eV and atom and averaged over about 0.1 eV, is highest (1.23) at +1.35 eV. Within 1.5 eV of the Fermi level it is lowest (0.37) at +0.70 eV."]}, "run_times": {"this_property": ["Our DFT code, r²SCAN single point with density of states (5 atoms, 12×12×12 k-mesh, 22×22×22 k-mesh for the density of states): 21 s on 16 vCPUs (AMD EPYC)."]}}